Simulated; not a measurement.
{"material": "amorphous Al₀.₆Si₀.₄O₁.₇ on SiGe", "family": "amorphous insulators on silicon, germanium and other cubic channels", "design": {"channel": "SiGe", "host": "Al", "guest": "Si", "share": 0.4, "nitrogen": 0}, "what": "one periodic stack of amorphous Al₀.₆Si₀.₄O₁.₇ and SiGe(001), with two interfaces", "formula": "Al30Ge44O101Si64", "method": "A stack is periodic, with two abrupt interfaces on SiGe(001), and has no native oxide, interlayer, hydrogen or fixed charge. The insulator has just enough extra anions to take the electrons of the faces' cut bonds. The channel is an unstrained, ordered cell of eight atoms, and not a random alloy. The insulator was melted and quenched between the faces by the learned potential PET-MAD, with every mass set to 25 u, under restraints that keep the channel whole, its back bonds free of anions, the anions apart and the film unpolarised. Then r²SCAN relaxed it for up to about eight steps at one k-point, with the channel's inner planes held, and lined up the two sides by the potentials at their atoms. The insulator's edges are medians over 6 cells of the glass alone, which PET-MAD quenched and r²SCAN relaxed. They are from PBE0 with 1/ε∞ of exact exchange, in one snapshot of PET-MAD's zero-point and 300 K vibrations. The channel's edges are HSE06's at r²SCAN's lattice, with the valence edge raised as spin–orbit coupling raises r²SCAN's. The code is our DFT code, but for the channel's lattice and spin–orbit shift and the glass's ε∞, which are VASP's.", "check_against_measurements": {"summary": "This method failed its check, against internal photoemission from one group on 12 channels and photoemission from seven groups on silicon. Between channels, a change in the insulator's conduction edge over the channel's valence edge was 0.68 eV off (root mean square), where 0.5 was allowed and predicting no change gives 0.70. A change of insulator was 0.69 eV off for electrons, against 0.64, and 0.87 for holes, against 0.92. Without silica, both were about twice as far off as predicting no change. Against internal photoemission, the conduction edges of insulators other than silica lay 0.5 eV too low on silicon, on average, and 0.5 eV too high on germanium. Barriers for holes were 0.7 eV too high on average, and Al₂O₃'s and HfO₂'s on silicon 0.9 to 2.3 eV too high. Nine of the alloy channels weren't compared, SiGe among them. The channel's gap, which the barrier for electrons subtracts, is unchecked, as are the density, the permittivity and the bonds.", "properties": {}}, "caveats": ["The potential feels no long-range field, and it sets where the ions near the interface end up, and so the interface's dipole. Melting eight pairs again in r²SCAN moved their mean barriers by up to 0.7 eV, and the standard errors leave that out.", "A stack has a gap if r²SCAN gives it over 0.3 eV at its one k-point. The others are averaged in, and the mean is unsound if they are the majority.", "By our own rule, a cell is partly crystallised if its cations' strongest Bragg peak is over half a perfect crystal's. Glassy ones have 0.15 to 0.4 of it, and some lie between.", "The hybrid's gaps of these glasses can miss those of real films by about 2 eV either way. Silica's is 9.9 eV against a measured 8.9 (Afanas'ev and Stesmans, 2000)."], "this_stack": {"electron_barrier_ev": 3.091, "hole_barrier_ev": 4.17, "r2scan_gap_at_one_k_point_ev": 0.668}, "mean_of_all_stacks": {"electron_barrier_ev": 3.029, "hole_barrier_ev": 4.23, "percent_with_a_gap": 80.0}, "partly_crystallised": false, "strongest_bragg_peak_of_the_cations": 0.175, "mean_atom_of_the_channel_faces": {"bonds_to_insulator_anions": 1.938, "bonds_to_insulator_cations": 0.0, "bonds_along_the_face": 0.0, "share_with_under_four_bonds": 0.062}, "largest_force_left_ev_angstrom": 0.108, "quench_ps": 14.4, "structure_from_learned_potential": {"lattice_angstrom": [[11.106, 0.0, 0.0], [0.0, 11.106, 0.0], [0.0, 0.0, 31.729]], "sites_fractional": [["Si", 0.0279, 0.0174, 0.441], ["Ge", 0.2352, 0.2402, 0.4403], ["Si", 0.9805, 0.4794, 0.4423], ["Ge", 0.2843, 0.7844, 0.4305], ["Si", 0.5024, 0.9749, 0.436], ["Ge", 0.7651, 0.2697, 0.4436], ["Si", 0.5248, 0.5362, 0.4395], ["Ge", 0.7331, 0.7382, 0.4251], ["Si", 0.1192, 0.378, 0.3963], ["Ge", 0.3911, 0.1308, 0.3989], ["Si", 0.1238, 0.8834, 0.3934], ["Ge", 0.3855, 0.6266, 0.392], ["Si", 0.6198, 0.3801, 0.3985], ["Ge", 0.8788, 0.1228, 0.399], ["Si", 0.6149, 0.8736, 0.385], ["Ge", 0.8903, 0.6204, 0.3939], ["Si", 0.0018, 0.2492, 0.352], ["Ge", 0.2543, 0.0096, 0.3517], ["Si", 0.0073, 0.7518, 0.3507], ["Ge", 0.2463, 0.5008, 0.3519], ["Si", 0.5064, 0.2537, 0.3523], ["Ge", 0.7509, 0.0053, 0.3506], ["Si", 0.4992, 0.746, 0.3455], ["Ge", 0.7489, 0.5, 0.3517], ["Si", 0.1223, 0.125, 0.3063], ["Ge", 0.3778, 0.375, 0.3063], ["Si", 0.1223, 0.625, 0.3063], ["Ge", 0.3778, 0.875, 0.3063], ["Si", 0.6223, 0.125, 0.3063], ["Ge", 0.8778, 0.375, 0.3063], ["Si", 0.6223, 0.625, 0.3063], ["Ge", 0.8778, 0.875, 0.3063], ["Si", 0.0027, 0.0, 0.2625], ["Ge", 0.2472, 0.25, 0.2625], ["Si", 0.0027, 0.5, 0.2625], ["Ge", 0.2472, 0.75, 0.2625], ["Si", 0.5027, 0.0, 0.2625], ["Ge", 0.7472, 0.25, 0.2625], ["Si", 0.5027, 0.5, 0.2625], ["Ge", 0.7472, 0.75, 0.2625], ["Si", 0.1223, 0.375, 0.2188], ["Ge", 0.3778, 0.125, 0.2188], ["Si", 0.1223, 0.875, 0.2188], ["Ge", 0.3778, 0.625, 0.2188], ["Si", 0.6223, 0.375, 0.2188], ["Ge", 0.8778, 0.125, 0.2188], ["Si", 0.6223, 0.875, 0.2188], ["Ge", 0.8778, 0.625, 0.2188], ["Si", 0.0027, 0.25, 0.175], ["Ge", 0.2472, 0.0, 0.175], ["Si", 0.0027, 0.75, 0.175], ["Ge", 0.2472, 0.5, 0.175], ["Si", 0.5027, 0.25, 0.175], ["Ge", 0.7472, 0.0, 0.175], ["Si", 0.5027, 0.75, 0.175], ["Ge", 0.7472, 0.5, 0.175], ["Si", 0.1223, 0.125, 0.1313], ["Ge", 0.3778, 0.375, 0.1313], ["Si", 0.1223, 0.625, 0.1313], ["Ge", 0.3778, 0.875, 0.1313], ["Si", 0.6223, 0.125, 0.1313], ["Ge", 0.8778, 0.375, 0.1313], ["Si", 0.6223, 0.625, 0.1313], ["Ge", 0.8778, 0.875, 0.1313], ["Si", 0.9979, 0.0061, 0.0892], ["Ge", 0.2522, 0.2468, 0.089], ["Si", 0.0036, 0.5021, 0.0865], ["Ge", 0.2473, 0.751, 0.0861], ["Si", 0.5046, 0.0, 0.0879], ["Ge", 0.7448, 0.2533, 0.0861], ["Si", 0.5011, 0.5063, 0.0873], ["Ge", 0.7586, 0.7393, 0.0881], ["Si", 0.1306, 0.3765, 0.0472], ["Ge", 0.3877, 0.1307, 0.045], ["Si", 0.1169, 0.8825, 0.0474], ["Ge", 0.3887, 0.6392, 0.041], ["Si", 0.6254, 0.3872, 0.044], ["Ge", 0.8858, 0.1366, 0.0432], ["Si", 0.6333, 0.8717, 0.0497], ["Ge", 0.8924, 0.6278, 0.0387], ["Si", 0.0389, 0.2377, 0.0019], ["Ge", 0.2355, 0.0197, 0.0064], ["Si", 0.9918, 0.7876, 0.9974], ["Ge", 0.2726, 0.4862, 0.0036], ["Si", 0.4851, 0.2804, 0.0024], ["Ge", 0.772, 0.9806, 0.0064], ["Si", 0.5464, 0.7433, 0.0], ["Ge", 0.7456, 0.5111, 0.9934], ["O", 0.1048, 0.7908, 0.8517], ["O", 0.8033, 0.3172, 0.5746], ["Al", 0.5784, 0.2946, 0.7995], ["O", 0.775, 0.2655, 0.9326], ["Al", 0.4415, 0.8429, 0.73], ["O", 0.6162, 0.0833, 0.8897], ["O", 0.5813, 0.8075, 0.5122], ["Si", 0.3479, 0.5033, 0.6747], ["O", 0.8303, 0.104, 0.7119], ["O", 0.4588, 0.5116, 0.4849], ["O", 0.3116, 0.725, 0.9185], ["O", 0.2141, 0.8512, 0.6337], ["Al", 0.0211, 0.1283, 0.6744], ["O", 0.4798, 0.6702, 0.7376], ["O", 0.9694, 0.4983, 0.6529], ["O", 0.1968, 0.1972, 0.7882], ["O", 0.9631, 0.9721, 0.7634], ["O", 0.4088, 0.4328, 0.5631], ["Al", 0.1222, 0.9677, 0.6223], ["O", 0.752, 0.5892, 0.8601], ["Si", 0.2219, 0.797, 0.767], ["O", 0.4494, 0.2348, 0.6331], ["O", 0.1746, 0.8717, 0.533], ["O", 0.4415, 0.2858, 0.7715], ["O", 0.3253, 0.3752, 0.8397], ["O", 0.6687, 0.5673, 0.6976], ["Al", 0.2799, 0.2224, 0.8372], ["Al", 0.7574, 0.508, 0.7394], ["O", 0.7189, 0.2517, 0.6493], ["Si", 0.6005, 0.0201, 0.7765], ["O", 0.1885, 0.1539, 0.8751], ["Si", 0.0766, 0.9798, 0.5314], ["O", 0.4558, 0.5929, 0.6563], ["O", 0.9157, 0.5658, 0.736], ["O", 0.7376, 0.231, 0.4973], ["O", 0.5397, 0.222, 0.9612], ["O", 0.1806, 0.931, 0.7831], ["Al", 0.0206, 0.8741, 0.8099], ["O", 0.8214, 0.0993, 0.5993], ["Si", 0.2503, 0.7475, 0.5266], ["Al", 0.1304, 0.6428, 0.8303], ["O", 0.2585, 0.2865, 0.4922], ["O", 0.5998, 0.0224, 0.6506], ["O", 0.0286, 0.5338, 0.4857], ["Al", 0.909, 0.5534, 0.8721], ["O", 0.1328, 0.134, 0.9884], ["Al", 0.912, 0.6604, 0.7818], ["O", 0.4194, 0.1498, 0.8453], ["O", 0.6049, 0.0039, 0.472], ["Al", 0.6263, 0.8772, 0.6408], ["O", 0.072, 0.758, 0.9574], ["O", 0.3768, 0.8173, 0.7823], ["O", 0.2718, 0.8111, 0.7157], ["Al", 0.2864, 0.2306, 0.6404], ["Al", 0.219, 0.7275, 0.6668], ["O", 0.3751, 0.7775, 0.5488], ["Si", 0.839, 0.976, 0.7382], ["O", 0.8417, 0.8572, 0.7064], ["O", 0.5665, 0.3786, 0.8485], ["O", 0.1294, 0.1194, 0.4475], ["Al", 0.1828, 0.2551, 0.736], ["Si", 0.0633, 0.0815, 0.8784], ["O", 0.7461, 0.6215, 0.7808], ["O", 0.6437, 0.1592, 0.7839], ["O", 0.6365, 0.4258, 0.5284], ["Al", 0.4426, 0.2787, 0.5791], ["O", 0.3904, 0.8917, 0.452], ["O", 0.9215, 0.7013, 0.8957], ["O", 0.2235, 0.526, 0.9536], ["O", 0.8276, 0.3686, 0.7175], ["O", 0.5662, 0.8246, 0.5955], ["O", 0.5804, 0.2263, 0.5621], ["Al", 0.3734, 0.8579, 0.9322], ["O", 0.7003, 0.8361, 0.89], ["Si", 0.0165, 0.6048, 0.6245], ["Si", 0.6939, 0.2955, 0.5404], ["O", 0.9946, 0.9698, 0.6586], ["Si", 0.5007, 0.0421, 0.8602], ["Al", 0.5804, 0.1699, 0.6514], ["Al", 0.6614, 0.5333, 0.8181], ["Al", 0.9721, 0.4459, 0.7048], ["Al", 0.2495, 0.4965, 0.5882], ["O", 0.9733, 0.6, 0.5761], ["O", 0.1667, 0.611, 0.6229], ["O", 0.8778, 0.8748, 0.986], ["Al", 0.4089, 0.6616, 0.7877], ["O", 0.9232, 0.4169, 0.8944], ["O", 0.7248, 0.9495, 0.7667], ["O", 0.8787, 0.7929, 0.8167], ["O", 0.779, 0.8321, 0.4671], ["O", 0.1847, 0.5696, 0.8746], ["O", 0.4266, 0.426, 0.7076], ["O", 0.5186, 0.8279, 0.9584], ["Al", 0.1896, 0.2551, 0.5402], ["O", 0.4913, 0.5695, 0.8221], ["O", 0.4575, 0.9394, 0.8948], ["O", 0.0062, 0.9468, 0.5769], ["O", 0.9494, 0.2423, 0.6457], ["O", 0.1397, 0.4034, 0.5598], ["O", 0.9975, 0.9668, 0.4885], ["O", 0.0876, 0.1316, 0.7241], ["Al", 0.7971, 0.7503, 0.8631], ["Al", 0.0458, 0.8054, 0.9044], ["O", 0.6905, 0.0203, 0.9592], ["Al", 0.0658, 0.5356, 0.5378], ["O", 0.1635, 0.1174, 0.6413], ["O", 0.3777, 0.3711, 0.9905], ["O", 0.3161, 0.2287, 0.7015], ["Al", 0.7463, 0.2402, 0.7064], ["O", 0.6684, 0.4145, 0.7787], ["O", 0.1172, 0.1155, 0.5391], ["Si", 0.9052, 0.8497, 0.6615], ["Si", 0.5124, 0.4993, 0.5326], ["O", 0.7962, 0.8636, 0.6263], ["O", 0.2506, 0.6511, 0.7917], ["O", 0.0312, 0.0347, 0.8301], ["O", 0.5523, 0.9673, 0.8209], ["Si", 0.4434, 0.2875, 0.7218], ["O", 0.209, 0.615, 0.5461], ["O", 0.9867, 0.5725, 0.8232], ["O", 0.5596, 0.7923, 0.6831], ["O", 0.4099, 0.5172, 0.8988], ["O", 0.7614, 0.9454, 0.5369], ["O", 0.2521, 0.5924, 0.6947], ["O", 0.9889, 0.7348, 0.6505], ["O", 0.2912, 0.4122, 0.6373], ["O", 0.574, 0.2319, 0.7051], ["O", 0.0494, 0.963, 0.9075], ["O", 0.6355, 0.6348, 0.9892], ["O", 0.9601, 0.1777, 0.8927], ["Si", 0.6848, 0.9006, 0.4981], ["Si", 0.5181, 0.7616, 0.5547], ["O", 0.6361, 0.6265, 0.4486], ["O", 0.241, 0.7141, 0.4774], ["O", 0.9869, 0.3096, 0.9626], ["Al", 0.8419, 0.9594, 0.5816], ["Al", 0.6148, 0.924, 0.9199], ["Si", 0.551, 0.6447, 0.6924], ["Si", 0.8319, 0.2322, 0.6158], ["Si", 0.2815, 0.5851, 0.9112], ["Al", 0.097, 0.0662, 0.7773], ["O", 0.2915, 0.9535, 0.9619], ["O", 0.8784, 0.3811, 0.4531], ["O", 0.5431, 0.6188, 0.5576], ["O", 0.2937, 0.227, 0.581], ["Al", 0.6605, 0.1666, 0.9338], ["O", 0.0683, 0.7484, 0.7719], ["O", 0.1044, 0.3754, 0.7186], ["Si", 0.4386, 0.4513, 0.8545], ["Si", 0.9109, 0.2923, 0.9182], ["O", 0.5061, 0.9841, 0.7396]]}, "structure_after_r2scan": {"lattice_angstrom": [[11.106, 0.0, 0.0], [0.0, 11.106, 0.0], [0.0, 0.0, 31.729]], "sites_fractional": [["Si", 0.0208, 0.0148, 0.4381], ["Ge", 0.23, 0.2344, 0.4385], ["Si", 0.9752, 0.4757, 0.4396], ["Ge", 0.2787, 0.7809, 0.4292], ["Si", 0.4945, 0.9716, 0.4331], ["Ge", 0.7593, 0.2698, 0.4416], ["Si", 0.5198, 0.5291, 0.4374], ["Ge", 0.725, 0.7327, 0.4255], ["Si", 0.1161, 0.3735, 0.3957], ["Ge", 0.3874, 0.1299, 0.3978], ["Si", 0.1193, 0.8787, 0.3926], ["Ge", 0.3806, 0.6243, 0.3915], ["Si", 0.6171, 0.3771, 0.397], ["Ge", 0.8707, 0.1209, 0.3988], ["Si", 0.6115, 0.8675, 0.3844], ["Ge", 0.8848, 0.6211, 0.394], ["Si", 0.9977, 0.2458, 0.3516], ["Ge", 0.2515, 0.0061, 0.3513], ["Si", 0.0035, 0.7488, 0.3498], ["Ge", 0.243, 0.4972, 0.3511], ["Si", 0.5038, 0.2517, 0.3511], ["Ge", 0.7471, 0.0013, 0.35], ["Si", 0.4954, 0.7423, 0.3448], ["Ge", 0.7467, 0.4988, 0.351], ["Si", 0.1223, 0.125, 0.3063], ["Ge", 0.3778, 0.375, 0.3063], ["Si", 0.1223, 0.625, 0.3063], ["Ge", 0.3778, 0.875, 0.3063], ["Si", 0.6223, 0.125, 0.3063], ["Ge", 0.8778, 0.375, 0.3063], ["Si", 0.6223, 0.625, 0.3063], ["Ge", 0.8778, 0.875, 0.3063], ["Si", 0.0027, 0.0, 0.2625], ["Ge", 0.2472, 0.25, 0.2625], ["Si", 0.0027, 0.5, 0.2625], ["Ge", 0.2472, 0.75, 0.2625], ["Si", 0.5027, 0.0, 0.2625], ["Ge", 0.7472, 0.25, 0.2625], ["Si", 0.5027, 0.5, 0.2625], ["Ge", 0.7472, 0.75, 0.2625], ["Si", 0.1223, 0.375, 0.2188], ["Ge", 0.3778, 0.125, 0.2188], ["Si", 0.1223, 0.875, 0.2188], ["Ge", 0.3778, 0.625, 0.2188], ["Si", 0.6223, 0.375, 0.2188], ["Ge", 0.8778, 0.125, 0.2188], ["Si", 0.6223, 0.875, 0.2188], ["Ge", 0.8778, 0.625, 0.2188], ["Si", 0.0027, 0.25, 0.175], ["Ge", 0.2472, 0.0, 0.175], ["Si", 0.0027, 0.75, 0.175], ["Ge", 0.2472, 0.5, 0.175], ["Si", 0.5027, 0.25, 0.175], ["Ge", 0.7472, 0.0, 0.175], ["Si", 0.5027, 0.75, 0.175], ["Ge", 0.7472, 0.5, 0.175], ["Si", 0.1223, 0.125, 0.1313], ["Ge", 0.3778, 0.375, 0.1313], ["Si", 0.1223, 0.625, 0.1313], ["Ge", 0.3778, 0.875, 0.1313], ["Si", 0.6223, 0.125, 0.1313], ["Ge", 0.8778, 0.375, 0.1313], ["Si", 0.6223, 0.625, 0.1313], ["Ge", 0.8778, 0.875, 0.1313], ["Si", 0.9956, 0.0058, 0.0883], ["Ge", 0.2487, 0.2481, 0.0887], ["Si", 0.0036, 0.4996, 0.0871], ["Ge", 0.245, 0.7516, 0.086], ["Si", 0.5016, 0.0012, 0.088], ["Ge", 0.7463, 0.2502, 0.0866], ["Si", 0.4966, 0.5083, 0.0871], ["Ge", 0.7524, 0.7438, 0.0882], ["Si", 0.1229, 0.3718, 0.0453], ["Ge", 0.3793, 0.1258, 0.0442], ["Si", 0.1121, 0.8798, 0.0458], ["Ge", 0.3781, 0.6349, 0.0391], ["Si", 0.6101, 0.3714, 0.0453], ["Ge", 0.8788, 0.1314, 0.0408], ["Si", 0.6238, 0.8707, 0.0482], ["Ge", 0.8965, 0.6323, 0.0401], ["Si", 0.0301, 0.2332, 0.9998], ["Ge", 0.2266, 0.0173, 0.0046], ["Si", 0.9846, 0.7893, 0.9953], ["Ge", 0.2627, 0.4799, 0.0019], ["Si", 0.4704, 0.2725, 0.0002], ["Ge", 0.7609, 0.9762, 0.0044], ["Si", 0.534, 0.7401, 0.0001], ["Ge", 0.7216, 0.5299, 0.0145], ["O", 0.0767, 0.7784, 0.8484], ["O", 0.7837, 0.3036, 0.5736], ["Al", 0.5513, 0.2835, 0.7961], ["O", 0.7563, 0.2579, 0.9327], ["Al", 0.4106, 0.8333, 0.7288], ["O", 0.5952, 0.0734, 0.8876], ["O", 0.5669, 0.8064, 0.5107], ["Si", 0.316, 0.4945, 0.6738], ["O", 0.803, 0.0944, 0.7095], ["O", 0.4496, 0.4949, 0.4814], ["O", 0.2927, 0.7148, 0.9166], ["O", 0.1942, 0.8425, 0.6312], ["Al", 0.9971, 0.1191, 0.6725], ["O", 0.4504, 0.6619, 0.7356], ["O", 0.9505, 0.4895, 0.6504], ["O", 0.1698, 0.1848, 0.7868], ["O", 0.9316, 0.9641, 0.7622], ["O", 0.3909, 0.4229, 0.561], ["Al", 0.1025, 0.9598, 0.6205], ["O", 0.7259, 0.5743, 0.8569], ["Si", 0.1903, 0.7854, 0.7643], ["O", 0.4266, 0.2216, 0.6306], ["O", 0.1514, 0.8622, 0.5293], ["O", 0.4129, 0.2744, 0.7695], ["O", 0.2979, 0.361, 0.8381], ["O", 0.6366, 0.5566, 0.6946], ["Al", 0.2539, 0.2079, 0.8356], ["Al", 0.7287, 0.499, 0.7359], ["O", 0.6931, 0.2417, 0.6477], ["Si", 0.5711, 0.0094, 0.7737], ["O", 0.1626, 0.1383, 0.8732], ["Si", 0.0576, 0.9735, 0.5288], ["O", 0.4209, 0.5874, 0.655], ["O", 0.8865, 0.5582, 0.7323], ["O", 0.7223, 0.2321, 0.4948], ["O", 0.5249, 0.2093, 0.96], ["O", 0.1496, 0.9198, 0.7803], ["Al", 0.991, 0.8627, 0.8071], ["O", 0.8043, 0.0872, 0.6017], ["Si", 0.2374, 0.7447, 0.5252], ["Al", 0.1027, 0.6296, 0.8282], ["O", 0.2509, 0.2768, 0.491], ["O", 0.5809, 0.0117, 0.6499], ["O", 0.0241, 0.5345, 0.4823], ["Al", 0.8826, 0.538, 0.8688], ["O", 0.1266, 0.1327, 0.9856], ["Al", 0.8835, 0.6492, 0.7787], ["O", 0.3942, 0.1365, 0.844], ["O", 0.5943, 0.0018, 0.4698], ["Al", 0.6072, 0.8668, 0.6398], ["O", 0.0527, 0.7463, 0.9543], ["O", 0.3447, 0.8054, 0.7808], ["O", 0.2434, 0.8007, 0.7133], ["Al", 0.2627, 0.222, 0.638], ["Al", 0.1954, 0.7177, 0.6641], ["O", 0.3577, 0.7895, 0.5477], ["Si", 0.8103, 0.9659, 0.7353], ["O", 0.82, 0.8467, 0.7038], ["O", 0.5409, 0.369, 0.8451], ["O", 0.1252, 0.1128, 0.4453], ["Al", 0.1557, 0.2448, 0.7349], ["Si", 0.037, 0.067, 0.8767], ["O", 0.7173, 0.6097, 0.778], ["O", 0.6161, 0.1478, 0.7807], ["O", 0.6223, 0.4241, 0.5304], ["Al", 0.4225, 0.2676, 0.5769], ["O", 0.3808, 0.8925, 0.4498], ["O", 0.8969, 0.6853, 0.8928], ["O", 0.2056, 0.5169, 0.9524], ["O", 0.8007, 0.3607, 0.7146], ["O", 0.5531, 0.8136, 0.5938], ["O", 0.5595, 0.2182, 0.5582], ["Al", 0.3562, 0.8464, 0.9309], ["O", 0.6788, 0.8236, 0.8882], ["Si", 0.9991, 0.5949, 0.6219], ["Si", 0.6752, 0.2895, 0.5388], ["O", 0.9745, 0.9597, 0.6566], ["Si", 0.4788, 0.0307, 0.8586], ["Al", 0.556, 0.1583, 0.6504], ["Al", 0.6326, 0.5197, 0.8149], ["Al", 0.9464, 0.4368, 0.7024], ["Al", 0.2346, 0.4882, 0.5856], ["O", 0.9588, 0.5921, 0.5731], ["O", 0.1493, 0.6024, 0.6205], ["O", 0.8657, 0.8686, 0.9846], ["Al", 0.3766, 0.6497, 0.785], ["O", 0.9033, 0.4022, 0.8909], ["O", 0.692, 0.9363, 0.7614], ["O", 0.8501, 0.7801, 0.8141], ["O", 0.7672, 0.8275, 0.4677], ["O", 0.1593, 0.5618, 0.8734], ["O", 0.3968, 0.4181, 0.7064], ["O", 0.502, 0.8182, 0.9574], ["Al", 0.1727, 0.2483, 0.5374], ["O", 0.4607, 0.5564, 0.8185], ["O", 0.4394, 0.9266, 0.8931], ["O", 0.9874, 0.9407, 0.5744], ["O", 0.9259, 0.2368, 0.6458], ["O", 0.1249, 0.3984, 0.5561], ["O", 0.9822, 0.9646, 0.485], ["O", 0.0615, 0.121, 0.7224], ["Al", 0.7712, 0.7352, 0.8608], ["Al", 0.0204, 0.7904, 0.9014], ["O", 0.6776, 0.0097, 0.9565], ["Al", 0.0544, 0.5326, 0.5349], ["O", 0.1397, 0.11, 0.6392], ["O", 0.3711, 0.3697, 0.987], ["O", 0.2887, 0.2201, 0.6993], ["Al", 0.72, 0.2312, 0.7049], ["O", 0.6391, 0.4032, 0.7746], ["O", 0.1003, 0.1085, 0.5365], ["Si", 0.886, 0.8393, 0.6593], ["Si", 0.4939, 0.4905, 0.5304], ["O", 0.7774, 0.8524, 0.624], ["O", 0.2185, 0.6378, 0.7885], ["O", 0.0028, 0.0225, 0.8285], ["O", 0.5285, 0.9563, 0.8188], ["Si", 0.4153, 0.2789, 0.7198], ["O", 0.199, 0.6113, 0.5447], ["O", 0.9597, 0.5594, 0.8199], ["O", 0.5324, 0.7836, 0.681], ["O", 0.3852, 0.5061, 0.8957], ["O", 0.7447, 0.9496, 0.5354], ["O", 0.2185, 0.5821, 0.6937], ["O", 0.9702, 0.725, 0.6481], ["O", 0.2666, 0.4026, 0.6354], ["O", 0.5463, 0.2247, 0.7032], ["O", 0.0224, 0.9477, 0.9054], ["O", 0.6292, 0.6336, 0.9868], ["O", 0.9354, 0.1632, 0.8923], ["Si", 0.6709, 0.8993, 0.4969], ["Si", 0.4991, 0.7603, 0.5523], ["O", 0.6292, 0.6195, 0.4489], ["O", 0.2414, 0.7078, 0.4763], ["O", 0.9726, 0.3016, 0.9603], ["Al", 0.8237, 0.9517, 0.5805], ["Al", 0.5964, 0.9141, 0.9183], ["Si", 0.5203, 0.6367, 0.6903], ["Si", 0.8092, 0.2224, 0.6157], ["Si", 0.259, 0.5757, 0.9093], ["Al", 0.068, 0.0561, 0.7756], ["O", 0.2768, 0.9457, 0.9601], ["O", 0.873, 0.379, 0.4526], ["O", 0.5099, 0.616, 0.553], ["O", 0.2724, 0.22, 0.5791], ["Al", 0.6445, 0.1551, 0.9318], ["O", 0.0377, 0.7388, 0.7685], ["O", 0.0764, 0.3655, 0.7184], ["Si", 0.4111, 0.4392, 0.8515], ["Si", 0.892, 0.2813, 0.9172], ["O", 0.4719, 0.9757, 0.7381]]}, "definitions": "The barrier for holes is the channel's valence edge less the insulator's, and that for electrons is the insulator's conduction edge less the channel's. By our own rule, the glass's valence edge passes over one filled level for every 20 anions, which in oxides usually puts it 0.2 to 0.7 eV under the highest, and with nitrogen can put it further. Its conduction edge passes over up to as many empty levels that are spread over fewer than ten atoms.", "run_times": ["r²SCAN and HSE06 on the channel's crystal in our DFT code (8 atoms): 40 s on 16 vCPUs (AMD EPYC).", "melt, quench and vibrations of the glass with PET-MAD, 6 runs (116 atoms): 2,317 to 2,415 s each on 4 vCPUs (AMD EPYC).", "r²SCAN relaxation of the glass in our DFT code, 6 runs (116 atoms): 118 to 211 s each on 16 vCPUs (AMD EPYC, Intel Xeon).", "levels of the glass in our DFT code, once with HSE06 and twice with dielectric-dependent PBE0, 6 runs (116 atoms): 167 to 314 s each on 16 vCPUs (AMD EPYC, Intel Xeon).", "melt and quench of the insulator on the channel with PET-MAD, 10 runs (239 atoms): 990 to 1,347 s each on 16 vCPUs (AMD EPYC).", "r²SCAN relaxation of the stack in our DFT code, 10 runs (239 atoms): 164 to 600 s each on 16 vCPUs (AMD EPYC, Intel Xeon)."]}